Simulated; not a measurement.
{"formula": "Bi2O2(SeO4)", "space_group": "Ccce", "property": "point defect", "of": {"defect": "interstitial O"}, "method": {"name": "DD-RSH-CAM supercell at one k-point, with the atoms held where r²SCAN left them after a search in PBEsol, and corrected for its size", "program": "VASP 6.6.1, with our DFT code for the band gap and the permittivities, and pydefect 0.10.1 for the correction"}, "notes": ["Charges from +4 to −2 were calculated, in a supercell of 72 atoms whose images lie 10.0 Å apart. There, at one mean-value k-point, away from Γ, VASP relaxed 28 defect structures with PBEsol, and then, with r²SCAN, the best at each charge that the defect held. A relaxation stops, often at its first step in the second functional, once it is predicted to gain under 4 meV more in the first or 8 meV in the second, and that gain is counted. One that runs out of steps may have up to 50 meV left. The size correction (after Kumagai and Oba) uses a static permittivity of 23 to 63 by axis.", "VASP then ran DD-RSH-CAM on seven of the defect's structures and on the perfect cell, with the atoms held. Those are the states that were stable in r²SCAN or might become so, and the hybrid hasn't tested any other charge. The valence-band top is the perfect cell's highest level, moved by r²SCAN's step from its k-point to the true top, and the gap of 4.3 eV is DD-RSH-CAM's by our DFT code. These values leave out spin–orbit coupling, which narrows the ground state's gap by 0.48 eV. DD-RSH-CAM's share of exact exchange falls from 100% at short range to 20% at long range, which is the inverse of the crystal's electronic permittivity, and is half way between at 0.4 Å.", "Each charge's spin was chosen at a k-point that splits degenerate levels, and in PBEsol unless another came close there, so a higher one may be the true one. Only its likeliest places were calculated, so a lower one may have been missed. Only the nearest neighbours are listed, so longer bonds may be left out.", "The remaining notes are on the crystal's structure and ground state.", "With spin–orbit coupling a gap in r²SCAN is usually too narrow, so it needn't be nearer the real one than the gap without."], "caution": "Some of these results are doubtful; see the notes after them.", "structure": {"origin_choice": 2, "cell": {"a": 5.727, "b": 15.221, "c": 5.746}, "sites": [["Bi", "8f", 0, 0.5788, 0.25], ["Se", "4a", 0, 0.25, 0.25], ["O", "8h", 0.25, 0, 0.0116], ["O", "16i", 0.1569, 0.1803, 0.4063]], "relaxed_in": "r²SCAN", "starting_structure": "a guess, made by putting other elements into another crystal's structure, and relaxing or resizing it with learned potentials"}, "values": {"host_band_gap_eV": 4.33, "stable_charges": [2, 1, 0, -2], "further_charges_may_be_stable": true, "transition_levels": [{"charges": "+2/+1", "above_valence_band_eV": 0.69, "below_conduction_band_eV": 3.64}, {"charges": "+1/0", "above_valence_band_eV": 1.25, "below_conduction_band_eV": 3.08}, {"charges": "0/-2", "above_valence_band_eV": 2.61, "below_conduction_band_eV": 1.73}]}, "ground_state": {"method": "r²SCAN", "program": "our DFT code", "energy_above_hull_meV_per_atom": 9, "magnetic_order": "none"}, "notes_on_the_results": {"notes": ["The study in r²SCAN has these doubts. At a charge of +4, but for the move of the valence-band top to HSE06's, holes are bound hardly more deeply than in the perfect crystal, if at all, and may lie on the host. So that charge isn't counted. The charge +3 misses being stable by 0.49 eV. But its hole is taken to move with the valence-band top from r²SCAN to HSE06, which adds 0.53 eV, while those at +4 aren't, in much the same structure. So it may be stable, and its energy and levels aren't settled. Whether a charge more positive than +2 is stable isn't known, since that turns on an energy that this method can't give. The hybrid ran only on its structures, so a level beside a charge of +4 isn't settled here either.", "A charge of +3 or +4 isn't counted, since its last carriers may belong to the host, and stay near the defect only in so small a cell. But it may be a real state of the defect.", "As the Fermi level rises through the gap, the defect's charge seems to go from +4 to +3, then +2, then +1, then 0, then −2. (+4/+3) isn't settled, and came out 0.22 eV above the valence-band top and 4.12 eV below the conduction-band bottom. (+3/+2) isn't settled, and came out 0.50 eV above the valence-band top and 3.84 eV below the conduction-band bottom. (+2/+1) lies 0.69 eV above the valence-band top and 3.64 eV below the conduction-band bottom. (+1/0) lies 1.25 eV above the valence-band top and 3.08 eV below the conduction-band bottom. (0/−2) lies 2.61 eV above the valence-band top and 1.73 eV below the conduction-band bottom. It takes more than one electron at once (negative U), and there the charge −1 lies 0.61 eV higher.", "Counting from the valence-band top, the study from r²SCAN's energies, in HSE06's gap of 3.5 eV, has (+4/+2) at 0.48 eV; (+2/+1) at 0.58 eV; (+1/0) at 0.81 eV; (0/−2) at 1.95 eV. That puts (+4/+2) 3.05 eV, (+2/+1) 2.95 eV, (+1/0) 2.72 eV and (0/−2) 1.58 eV below HSE06's conduction-band bottom. Not all of that study's levels are settled.", "At a charge of −2, it has 3 Bi at 2.17 to 2.25 Å and 5 O at 2.36 to 2.50 Å. At a charge of 0, it has 1 O at 1.46 Å. At a charge of +1, with one unpaired electron and 83% of the atoms' spin on two O, it has 1 O at 1.36 Å. At a charge of +2, with two unpaired electrons and 63% of the atoms' spin on three O, it has 1 O at 1.34 Å. At a charge of +3, with one unpaired electron and 61% of the atoms' spin on four O, it has 1 O at 1.33 Å.", "At a charge of +1, DD-RSH-CAM leaves a force of 3.0 eV/Å, net of any in the perfect cell, on an atom, so that state might gain up to some tenths of an eV by relaxing.", "That near the valence-band top, and at so high a charge, (+4/+3) may not lie in the gap at all, given the error of the correction for the cell's size.", "In the study in r²SCAN, the last hole at a charge of +2 is bound hardly more deeply, if at all, than one that traps itself in the perfect crystal, which gains 0.65 eV with its self-interaction avoided. So it may belong or pass to the host, and that charge may not be stable. In our tests on nine oxides of Zn, Cd or main-group metals, DD-RSH-CAM's gap was always wider than the measured one, by 0.7 eV on average. So this gap may be too wide, and levels may lie nearer one edge or both than is given.", "The remaining notes are on the crystal's structure and ground state.", "Without spin–orbit coupling, a wide gap in r²SCAN of an oxide of Bi is typically within about 10% of the measured edge of absorption."], "on_the_method": {"known_error": "This sort of defect wasn't checked systematically, but donors' levels deeper than 0.1 eV were 0.4 eV from measured ones on average, and anion vacancies' 0.2 eV."}}, "run_times": {"this_property": ["Our DFT code, r²SCAN DFPT permittivity and Born charges with their ground state (18 atoms, 75 k-points, further k-points of its own for the field's response): 27 s on 16 vCPUs (AMD EPYC).", "Our DFT code, RPA@r²SCAN dielectric matrix at one q-point with its ground state (18 atoms, 4 k-points, 1,045 empty bands, 150 eV screening cutoff): 29 s on 16 vCPUs (AMD EPYC).", "Our DFT code, DD-RSH-CAM single point (18 atoms, 36 k-points): 52 s on 16 vCPUs (AMD EPYC).", "Our DFT code, DD-RSH-CAM's screened stand-in single point with band energies (18 atoms, 36 k-points, bands at 3 k-points): 80 s on 16 vCPUs (AMD EPYC).", "Our DFT code, r²SCAN single point, 2 runs (18 atoms): 10 s (36 k-points) and 22 s (160 k-points) on 4 vCPUs (AMD EPYC).", "Our DFT code, HSE06 single point with band energies (18 atoms, 36 k-points, bands at 3 k-points): 70 s on 16 vCPUs (AMD EPYC).", "Our DFT code, r²SCAN single point with band energies (18 atoms, 72 k-points, bands at 4 k-points): 17 s on 4 vCPUs (AMD EPYC).", "Our DFT code, r²SCAN DFPT Γ-point phonons, permittivity and Born charges with their ground state (18 atoms, 75 k-points, further k-points of its own for the field's response): 56 s on 16 vCPUs (AMD EPYC).", "pydefect, finite-size charge corrections, 33 runs: 2 to 3 s each on 4 vCPUs (AMD EPYC), summing to 79 s.", "Its runs, timed or not, include those on the perfect crystal, and the semilocal search for the defect's structures."]}}